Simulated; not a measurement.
{"formula": "Ba5Os3O15Cl", "space_group": "P6_3cm", "property": "electric field gradients and quadrupole couplings", "method": {"name": "r²SCAN", "program": "dft", "known_error": "These runs use the DFT code's usual PAW data, as the ground state did."}, "notes": ["The gradients are for atoms at rest. Vzz is the tensor's principal value of largest size. A coupling is the size of eQVzz/h, for the isotope's tabulated quadrupole moment Q (Stone, IAEA, INDC(NDS)-0833, 2021). A site's number counts its element's sites in the structure's order.", "Spin–orbit coupling is left out, which can move the gradients at and beside Os. In our tests it moved some heavy elements' by next to nothing, and Bi's in Bi₂Se₃ by over half.", "We haven't compared a gradient at Os with measurement, so the known error doesn't cover it.", "The gradients are those of the magnetic state, whose order, uneven filling of the orbitals or slight distortion can give a site a gradient or an asymmetry that the structure's symmetry forbids. Where it makes a site's atoms differ, the largest is given. An NQR line leaves out the hyperfine field of that order, which would split it.", "The gradient at Os depends on how its open d shell is filled, which spin–orbit coupling, left out here, can change. In our tests on four salts of Fe with nearly degenerate d orbitals, the splittings were mostly 1.6 to 3 times too large.", "The remaining notes are on the crystal's structure and ground state.", "With spin–orbit coupling a gap in r²SCAN is usually too narrow, so it needn't be nearer the real one than the gap without.", "The magnetic orders were compared without spin–orbit coupling, which is strong on Os, and can change which is lowest.", "r²SCAN can choose the wrong magnetic order, or give one to a crystal that really has none."], "caution": "Some of these results are doubtful; see the notes after them.", "values": {"sites": {"Ba1": {"Vzz_1e21_V_per_m2": -1.75, "asymmetry": 0.0, "isotope": "137Ba", "quadrupole_coupling_size_MHz": 10.0, "highest_NQR_line_MHz": 5.0}, "Ba2": {"Vzz_1e21_V_per_m2": -6.65, "asymmetry": 0.16, "isotope": "137Ba", "quadrupole_coupling_size_MHz": 37.9, "highest_NQR_line_MHz": 19.0}, "Os": {"Vzz_1e21_V_per_m2": 63.9, "asymmetry": 0.02, "Vzz_axis": "towards a neighbouring O", "isotope": "189Os", "quadrupole_coupling_size_MHz": 1328, "highest_NQR_line_MHz": 664}, "Cl": {"Vzz_1e21_V_per_m2": 0.22, "asymmetry": 0.0, "isotope": "35Cl", "quadrupole_coupling_size_MHz": 0.443, "highest_NQR_line_MHz": 0.222}, "O1": {"Vzz_1e21_V_per_m2": 5.02, "asymmetry": 0.0, "isotope": "17O", "quadrupole_coupling_size_MHz": 3.11, "highest_NQR_line_MHz": 0.933}, "O2": {"Vzz_1e21_V_per_m2": 9.64, "asymmetry": 0.98, "isotope": "17O", "quadrupole_coupling_size_MHz": 5.97, "highest_NQR_line_MHz": 1.58}, "O3": {"Vzz_1e21_V_per_m2": 10.0, "asymmetry": 0.97, "isotope": "17O", "quadrupole_coupling_size_MHz": 6.19, "highest_NQR_line_MHz": 1.65}}}, "structure": {"cell": {"a": 10.954, "c": 7.853}, "sites": [["Ba", "4b", "1/3", "2/3", 0], ["Ba", "6c", 0.2639, 0, 0.2337], ["Os", "6c", 0.3886, 0, 0.7866], ["Cl", "2a", 0, 0, 0.4538], ["O", "6c", 0.2947, 0, 0.6109], ["O", "12d", 0.13, 0.5527, 0.2555], ["O", "12d", 0.1312, 0.3889, 0.9332]], "relaxed_in": "r²SCAN", "starting_structure": "a calculated one from the Materials Project"}, "ground_state": {"method": "r²SCAN", "program": "dft", "energy_above_hull_meV_per_atom": 0, "magnetic_order": "ferromagnetic", "kind_of_order_is_decided_in_this_method": false}, "notes_on_the_results": {"notes": ["Among the atoms of Os, Vzz lies along 6 different directions.", "By Löwdin's projections in the DFT code, Os's d orbitals hold 5.53 electrons, and dxy + dx²−y² − (dxz + dyz)/2 − dz² is +0.36, with z along the axis of Vzz. These counts move charge from anions to cations, so they compare only between sites with like neighbours, and to about 0.03 electron. A positive imbalance makes Vzz more positive, but uneven p orbitals, which aren't counted, often outweigh it.", "Where the asymmetry is near 1, Vzz's sign and axis say little.", "The remaining notes are on the crystal's structure and ground state.", "The magnetic order is undecided, since the lowest states are too close to rank with confidence.", "The ground state's band edges weren't searched for again with spin–orbit coupling, so its gap with that may be too wide.", "Without a U, the gap in r²SCAN of a compound with moments on an open d shell can be several times too narrow."]}, "run_times": {"this_property": ["r²SCAN single point with electric field gradients (48 atoms, 80 k-points, spin-polarised): 6.3 min on 4 vCPUs (Intel Xeon).", "r²SCAN single point (48 atoms, 80 k-points, spin-polarised): 1.8 min on 16 vCPUs (AMD EPYC).", "Together these used 55 vCPU-minutes."]}}